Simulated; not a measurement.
{"formula": "GeSi2As3", "space_group": "C2/m", "property": "relaxed structure and formation energy", "method": {"name": "r²SCAN+rVV10", "program": "dft", "known_error": "On layered crystals in our tests, it missed measured formation enthalpies by 0.08 eV per atom and volumes by 1.9% on average. Its competing phases and elements may have used one too. Put on one zero, their energies agreed within 0.13 meV per atom in nine of ten, but about one magnetic run in fifty ended in another state."}, "notes": ["A learned potential took the relaxation's first steps, and DFT finished it. No distortion of lower symmetry was looked for, except any that an order of spins or orbitals brings, so the crystal may be unstable against one.", "The hull is built from a list of measured and predicted phases of these elements, in the same method. Most of those were relaxed by a learned potential and then loosely by DFT, which in a few left the potential's cell as it was.", "A label such as Si1 counts that element's sites, in the structure's order."], "caution": "Some of these results are doubtful; see the notes after them.", "values": {"formation_energy_eV_per_atom": -0.089, "energy_above_hull_meV_per_atom": 7, "cohesive_energy_eV_per_atom": 3.9, "band_gap_eV": 0.99, "gap_is_direct": false, "least_direct_gap_eV": 1.1, "density_g_per_cm3": 4.22, "volume_Å3_per_atom": 23.18, "magnetic_order": "none", "dimensions_of_bonding": 2, "is_polar": false, "nearest_neighbours_Å": {"Si–Si": 2.34, "Si–As": 2.37, "Ge–Si": 2.39}, "neighbours": {"Ge": "1 Si at 2.39 Å and 3 As (2 at 2.44 and 1 at 2.45 Å) [GeSiAs₃ tetrahedron, angles 98 to 124°]", "Si1": "3 As (1 at 2.37 and 2 at 2.38 Å) and 1 Ge at 2.39 Å [SiAs₃Ge tetrahedron, angles 100 to 118°]", "Si2": "1 Si at 2.34 Å and 3 As at 2.40 Å [SiAs₃, with angles of 101 and 116°]", "As1": "3 Si (1 at 2.37 and 2 at 2.40 Å)", "As2": "2 Si at 2.38 Å and 1 Ge at 2.45 Å", "As3": "1 Si at 2.40 Å and 2 Ge at 2.44 Å"}, "shortest_distances_of_other_pairs_Å": {"Ge–Ge": 3.7}, "lowest_mixture_of_other_formulas": [{"formula": "SiAs", "space_group": "Cmc2_1", "share_of_atoms": 0.667, "formation_energy_eV_per_atom": -0.113, "structure_is_by_analogy": true}, {"formula": "GeAs", "space_group": "C2/m", "share_of_atoms": 0.333, "formation_energy_eV_per_atom": -0.056, "structure_is_from": "the Materials Project"}], "energy_above_that_mixture_meV_per_atom": 6}, "structure": {"cell": {"a": 16.197, "b": 3.702, "c": 9.669, "beta": 106.38}, "sites": [["Ge", "4i", 0.1322, 0, 0.416], ["Si", "4i", 0.2384, 0, 0.2878], ["Si", "4i", 0.4344, 0, 0.9093], ["As", "4i", 0.1492, 0, 0.0469], ["As", "4i", 0.1652, 0, 0.6791], ["As", "4i", 0.4656, 0, 0.6804]], "relaxed_in": "r²SCAN+rVV10", "before_relaxation": {"source": "a calculated one from the Open Quantum Materials Database", "space_group": "C2/m", "cell": {"a": 16.576, "b": 3.746, "c": 9.857, "beta": 107.22}, "sites": [["Ge", "4i", 0.1338, 0, 0.4146], ["Si", "4i", 0.2373, 0, 0.2873], ["Si", "4i", 0.4351, 0, 0.9086], ["As", "4i", 0.1472, 0, 0.0474], ["As", "4i", 0.1667, 0, 0.6784], ["As", "4i", 0.4646, 0, 0.6819]]}}, "notes_on_the_results": {"notes": ["Through its 3 As, Ge shares corners with 2 Ge (Ge–As–Ge 98°) and 4 Si. Through its 3 As, each Si shares corners with 2 Ge and 4 Si (Si–As–Si 93 to 102°).", "The strongest bonds, judged by their lengths, form layers, and the shortest contact between those is As–As at 3.64 Å.", "The formation energy is relative to diamond Ge, diamond Si and grey As.", "The crystal lies 7 meV per atom above another structure of this formula, one from OQMD in space group C2/m too but with its atoms arranged differently. That structure has a formation energy of −0.095 eV per atom and 23.1 Å³ per atom, and is listed with 12 atoms in its primitive cell. On its own mesh of k-points, that structure's gap is 1.0 eV in r²SCAN+rVV10.", "No moments survive from a start with parallel spins.", "The band gap is indirect, from a point near k = (0.98, 0.05, −0.13) to a point near k = (0.02, 0.36, −0.5). The least direct gap lies at the zone-boundary point k = (1, 0, −0.5). Here k is in the reciprocal axes of the conventional cell.", "At its size, the gap in r²SCAN+rVV10 is typically 20 to 40% too narrow, by our tests, and can be under half the real one."]}, "run_times": {"relaxation_and_ground_state": ["The learned potential PET-MAD, first guess at the structure, which DFT may not use (12 atoms): 18 s on 4 vCPUs (AMD EPYC).", "r²SCAN+rVV10 single point (12 atoms, 36 k-points, spin-polarised): 12 s on 4 vCPUs (AMD EPYC).", "r²SCAN+rVV10 relaxation, 2 runs (12 atoms): 10 s (36 k-points, 9 steps) and 15 s (144 k-points, 7 steps) on 16 vCPUs (AMD EPYC).", "r²SCAN+rVV10 single point with band energies, 2 runs (12 atoms, 36 k-points): 8 s (bands at 90 k-points) and 8 s (bands at 52 k-points) on 16 vCPUs (AMD EPYC).", "r²SCAN+rVV10 single point with band energies (12 atoms, 36 k-points, bands at 30 k-points): 17 s on 4 vCPUs (AMD EPYC).", "Together these used 14 vCPU-minutes."]}}